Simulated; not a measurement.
{"title": "On fluorinated monoclinic HfO₂(-111), with 18.3 F per nm², one Hf atom takes 2 Cl in exchange for the surface's halide", "sort": "ligand exchange", "process": "A model of a step in thermal atomic layer etching. Materials and reagents are varied systematically, so this pair needn't be a known or workable etch.", "surface": "fluorinated monoclinic HfO₂(-111), with 18.3 F per nm². The reacting atom is one of the top Hf atoms, chosen for its bonds to F. As prepared it has 5 F and 3 O as neighbours, of which 1 F is terminal. But the starting surface here is a rebuilt form that a search found, 1.19 eV below the prepared one in r²SCAN+rVV10, in which the Hf atom has already come out onto the surface, 6.3 Å from its site, and has 6 F as neighbours. An O and an F have also traded sites 8 Å from that atom, which gives 0.2 eV of that gain.", "notation": "Each energy is that of its equation's right side less the left, so it's negative where energy is released. What isn't in square brackets is a gas.", "series": [{"series": "On fluorides and fluorinated surfaces, a metal atom takes 2 Cl in exchange for the surface's halide", "what_changes": "the surface", "here": "fluorinated monoclinic HfO₂(-111), with 18.3 F per nm²"}, {"series": "On fluorinated monoclinic HfO₂(-111), with 18.3 F per nm², one Hf atom takes 2 of an anionic ligand in exchange for the surface's halide", "what_changes": "the ligand", "here": "Cl"}, {"series": "On fluorinated monoclinic HfO₂(-111), with 18.3 F per nm², one Hf atom takes one Cl after another", "what_changes": "their number", "here": 2}], "method": {"slab": "The slab was cut from the bulk crystal, with 3 trilayers, of which the lowest is held. Some of the top layer's O were each exchanged for two F, at places that were sought with the learned potential PET-MAD and ranked in r²SCAN+rVV10. That layer is an oxyfluoride, with about a quarter of the F below the surface. Its back has the same ending, which is held too. For this record DFT relaxed all but the 48 held atoms of the slab's 132 (Hf₃₆O₄₈F₄₈), in a periodic cell of 11.87 by 12.09 Å at 114° (1.31 nm²) that is 30 Å high.", "dft": "Plane-wave PAW DFT in our DFT code, with a cutoff of 570 eV (around which the plane waves fade out), the Γ point alone, Gaussian smearing of 0.02 eV and a dipole correction. Each gas is one molecule in a box, at the same cutoff. Structures were converged on r²SCAN+rVV10's own forces, to 0.03 eV/Å unless a doubt says otherwise, by our optimiser, in which a learned potential only chooses the next point. Each energy is then a single point with a search for lower electronic states, magnetic ones included. The values in HSE06-D3(BJ), rev-vdW-DF2, RPBE and ωB97M-V are such single points on r²SCAN+rVV10's structures, and not those methods' own minima or saddles. RPBE has no dispersion term, so can put a state that dispersion binds, as it does a large adsorbed molecule, far too high.", "search": "Each changed surface was searched with the potential PET-MAD-S 1.6, learned from r²SCAN without spin, with D3(BJ) added, in 480 to 816 relaxations from random starts, short hot dynamics, ligands placed anew and hops of anions. Only forms in which every ligand is whole and bonded to the reacting atom, and no other metal atom has moved by over 1.6 Å, were counted. Those counts include a deeper search, from new starts and with more moves of anions, for the starting surface, the surface with 1 Cl on its Hf atom and 1 F fewer, the surface with 2 Cl on its Hf atom and 2 F fewer and the surface without its Hf atom and 4 F. The prepared surface stays the start unless DFT puts another form over 0.1 eV lower. A further search began from a form of the state before that DFT had relaxed. More starts were then made from these states' forms and their relatives' (with other ligands, or more or fewer, on this slab or a like one), and most were first relaxed and ranked with a second learned potential. Such a start led DFT to the given form of [the starting surface], [the surface with 1 Cl on its Hf atom and 1 F fewer], [the surface with 2 Cl on its Hf atom and 2 F fewer] and [the surface without its Hf atom and 4 F]. This record's counts and times leave out that ranking, and the starts that weren't kept. Molecules' shapes and spins were searched with the learned potential OrbMol-v2. DFT relaxed the lowest one or few of each, and its own lowest is given. A lower form may exist."}, "known_errors": ["This sort missed our check against the temperatures at which chlorosilanes and TiCl₄ begin to etch fluoride powders, which tests only an order. Over 17 cases, the energy of an atom's whole removal from one flat face in r²SCAN+rVV10 put 28 of 38 like pairs (74%) in the measured order, where the mark was 75% and chance gives 50%. Those cases rest on seven slabs, and no other ligand or sort of surface was tested.", "A search with twice the effort and another seed led DFT to a form of one of the changed surfaces over 0.1 eV lower in 11 of 46 repeated cases (by up to 1.33 eV). Those repeats were made without any deeper search. On halides, slabs with 1.5 to 2.1 times the atoms changed 12 cases' energies by 0.076 eV on average (2.1% of their mean size), and by at most 0.22. VASP, on the same structures and where it found the same total moments, changed 26 cases' energies by 0.035 eV on average (1.3% of their mean size), and by at most 0.18. A finer k-mesh changed 24 cases' energies by 0.007 eV on average (0.2% of their mean size), and by at most 0.08.", "With two or more ligands on the atom, one search alone can miss a far lower form. ", "Molecules and crystals passed our check of the changes between like cases, against measured or tabulated enthalpies, which include the vibrations that these energies lack. r²SCAN+rVV10's mean errors, with their shares of the enthalpies' mean size, were 0.17 eV (5%) for 19 sublimations of halides, 0.10 eV (9%) for 13 gaseous dimers and adducts, 0.31 eV (33%) for 9 gas reactions that each exchange two to four F for Cl (half of it from InF₃ alone) and 0.33 eV (35%) for 4 reactions that form gaseous acetylacetonates. In the first two groups its values mostly lie above the enthalpies. On r²SCAN+rVV10's structures the four shares were 4, 8, 50 and 52% in HSE06-D3(BJ); 11, 10, 39 and 46% in rev-vdW-DF2; 43, 42, 41 and 53% in RPBE; 4, 5, 35 and 24% in ωB97M-V.", "Energies are electronic ones, extrapolated to no smearing, with no zero-point, thermal or entropy terms and no spin–orbit coupling. They hold for this slab and coverage, and the slab's size wasn't varied for this case.", "These are differences between minima. No barrier was calculated, nor any decomposition of the ligands, and each gas is the one written molecule, though some would condense or form larger ones."], "values": [{"quantity": "energy to take up the last ligand from its acid", "definition": "[the surface with 1 Cl on its Hf atom and 1 F fewer] + HCl → [the surface with 2 Cl on its Hf atom and 2 F fewer] + HF", "eV": {"r²SCAN+rVV10": 0.25, "HSE06-D3(BJ)": 0.15, "rev-vdW-DF2": 0.26, "RPBE": 0.32, "ωB97M-V": 0.23}, "agreement": "The 4 methods with dispersion agree on the sign, and span 0.11 eV, or 44% of r²SCAN+rVV10's value. RPBE, without dispersion, has the same sign as r²SCAN+rVV10."}, {"quantity": "energy for the atom to leave with its ligands", "definition": "[the surface with 2 Cl on its Hf atom and 2 F fewer] → [the surface without its Hf atom and 4 F] + HfF₂Cl₂", "eV": {"r²SCAN+rVV10": 2.68, "HSE06-D3(BJ)": 2.55, "rev-vdW-DF2": 2.1, "RPBE": 0.82, "ωB97M-V": 2.8}, "agreement": "The 4 methods with dispersion agree on the sign, and span 0.70 eV, or 26% of r²SCAN+rVV10's value. RPBE, without dispersion, has the same sign as r²SCAN+rVV10."}, {"quantity": "energy for the atom to leave as its plain halide", "definition": "[the starting surface] → [the surface without its Hf atom and 4 F] + HfF₄", "eV": {"r²SCAN+rVV10": 2.78, "HSE06-D3(BJ)": 2.59, "rev-vdW-DF2": 2.19, "RPBE": 1.03, "ωB97M-V": 2.87}, "agreement": "The 4 methods with dispersion agree on the sign, and span 0.68 eV, or 24% of r²SCAN+rVV10's value. RPBE, without dispersion, has the same sign as r²SCAN+rVV10."}, {"quantity": "energy of the whole removal from this site", "definition": "[the starting surface] + 2 HCl → [the surface without its Hf atom and 4 F] + HfF₂Cl₂ + 2 HF", "eV": {"r²SCAN+rVV10": 3.15, "HSE06-D3(BJ)": 2.83, "rev-vdW-DF2": 2.61, "RPBE": 1.46, "ωB97M-V": 3.23}, "agreement": "The 4 methods with dispersion agree on the sign, and span 0.62 eV, or 20% of r²SCAN+rVV10's value. RPBE, without dispersion, has the same sign as r²SCAN+rVV10."}, {"quantity": "energy to take up the last ligand from another reagent", "definition": "[the surface with 1 Cl on its Hf atom and 1 F fewer] + SiCl₄ → [the surface with 2 Cl on its Hf atom and 2 F fewer] + SiFCl₃", "eV": {"r²SCAN+rVV10": -0.29, "HSE06-D3(BJ)": -0.28, "rev-vdW-DF2": -0.22, "RPBE": -0.14, "ωB97M-V": -0.29}, "agreement": "The 4 methods with dispersion agree on the sign, and span 0.07 eV, or 24% of r²SCAN+rVV10's value. RPBE, without dispersion, has the same sign as r²SCAN+rVV10."}, {"quantity": "energy of the whole removal from this site by that reagent", "definition": "[the starting surface] + 2 SiCl₄ → [the surface without its Hf atom and 4 F] + HfF₂Cl₂ + 2 SiFCl₃", "eV": {"r²SCAN+rVV10": 2.06, "HSE06-D3(BJ)": 1.97, "rev-vdW-DF2": 1.65, "RPBE": 0.53, "ωB97M-V": 2.19}, "agreement": "The 4 methods with dispersion agree on the sign, and span 0.54 eV, or 26% of r²SCAN+rVV10's value. RPBE, without dispersion, has the same sign as r²SCAN+rVV10."}], "states": {"about": "All of these are r²SCAN+rVV10's, unless a key names another method. An atom's number is its place in the cell, and a bonded neighbour is any atom within about 1.3 times the sum of the covalent radii. A slab's gap and edges are those of the whole thin slab at its k-points, surface states and underside included, so they aren't the material's own. Where a molecule has no bound empty level, its LUMO is a state of its box. The dipole is the whole cell's, and is positive where its positive end is on top. Numbers differ from state to state. Positions are those of the reacting atom, its ligands and their bonded neighbours, or of the atoms around a vacancy, with the vacuum along +z.", "each": [{"state": "the starting surface", "formula": "Hf₃₆O₄₈F₄₈", "other_starts_relaxed_by_dft_lie_higher_by_eV": [0.22, 0.35, 0.62, 0.67, 0.68, 0.76, 0.77, 0.9, 1.19], "bonded_neighbours_Å": {"Hf112": "F127 1.88, F131 1.89, F95 1.89, F125 2.19, F130 2.20, F128 2.22"}, "bonds_that_tie_it_to_the_surface_Å": {"Hf112": [2.19, 2.2, 2.22]}, "bader_charges_e": {"Hf112": 2.85}, "gap_eV": {"r²SCAN+rVV10": 5.09, "HSE06-D3(BJ)": 6.27}, "band_edges_from_the_vacuum_eV": {"r²SCAN+rVV10": {"highest_filled": -9.91, "lowest_empty": -4.83}, "HSE06-D3(BJ)": {"highest_filled": -10.78, "lowest_empty": -4.51}}, "dipole_e_Å": -0.24, "positions_Å": "F95 0.26 -3.77 18.75; Hf112 -0.50 -2.18 18.07; F125 -1.22 -0.74 16.59; F127 -1.98 -1.86 19.19; F128 0.85 -2.43 16.33; F130 -1.84 -3.41 16.84; F131 0.70 -0.86 18.68"}, {"state": "the surface with 1 Cl on its Hf atom and 1 F fewer", "formula": "Hf₃₆O₄₈ClF₄₇", "other_starts_relaxed_by_dft_lie_higher_by_eV": [0.22, 0.22, 0.36, 0.37, 0.68, 1.39, 1.53, 1.69, 1.89], "bonded_neighbours_Å": {"Hf111": "F126 1.88, F130 1.88, F129 2.19, F124 2.19, F127 2.21, Cl132 2.34"}, "bonds_that_tie_it_to_the_surface_Å": {"Hf111": [2.19, 2.19, 2.21]}, "ligands'_bonds_to_metal_atoms_Å": ["Cl: Cl132–Hf111 2.34"], "rise_from_its_starting_place_Å": 0.0, "bader_charges_e": {"Hf111": 2.77, "Cl132": -0.63}, "gap_eV": {"r²SCAN+rVV10": 4.0, "HSE06-D3(BJ)": 5.0}, "dipole_e_Å": -0.26}, {"state": "the surface with 2 Cl on its Hf atom and 2 F fewer", "formula": "Hf₃₆O₄₈Cl₂F₄₆", "other_starts_relaxed_by_dft_lie_higher_by_eV": [0.21, 0.35, 0.49, 0.54, 0.63, 1.06, 1.09, 1.62], "bonded_neighbours_Å": {"Hf111": "F129 1.88, F123 2.18, F128 2.18, F126 2.21, Cl132 2.32, Cl131 2.33"}, "bonds_that_tie_it_to_the_surface_Å": {"Hf111": [2.18, 2.18, 2.21]}, "ligands'_bonds_to_metal_atoms_Å": ["Cl: Cl131–Hf111 2.33", "Cl: Cl132–Hf111 2.32"], "rise_from_its_starting_place_Å": 0.01, "bader_charges_e": {"Hf111": 2.69, "Cl131": -0.62, "Cl132": -0.61, "sum over the ligands": -1.23}, "gap_eV": {"r²SCAN+rVV10": 3.77, "HSE06-D3(BJ)": 4.73}, "band_edges_from_the_vacuum_eV": {"r²SCAN+rVV10": {"highest_filled": -8.59, "lowest_empty": -4.83}, "HSE06-D3(BJ)": {"highest_filled": -9.23, "lowest_empty": -4.5}}, "dipole_e_Å": -0.24, "positions_Å": "Hf111 -0.51 -2.16 18.08; F123 -1.21 -0.74 16.58; F126 0.83 -2.42 16.33; F128 -1.81 -3.39 16.83; F129 0.70 -0.82 18.60; Cl131 0.47 -4.07 19.00; Cl132 -2.31 -1.70 19.46"}, {"state": "HCl", "formula": "HCl", "bonded_neighbours_Å": {"H1": "Cl2 1.28"}, "bader_charges_e": {"H1": 0.29, "Cl2": -0.29}}, {"state": "HF", "formula": "HF", "bonded_neighbours_Å": {"H1": "F2 0.92"}, "bader_charges_e": {"H1": 0.72, "F2": -0.72}}, {"state": "the surface without its Hf atom and 4 F", "formula": "Hf₃₅O₄₈F₄₄", "other_starts_relaxed_by_dft_lie_higher_by_eV": [0.29, 0.32, 0.35, 0.35, 0.69, 0.93, 1.0, 1.0, 1.02, 1.18], "bonded_neighbours_Å": {"F124": "Hf105 1.89", "F126": "Hf111 1.89", "F121": "Hf103 1.89", "Hf105": "F124 1.89, F100 2.22, O93 2.11, O110 2.14, O88 2.18, O86 2.21, O80 2.23", "F123": "Hf106 1.90", "Hf112": "F127 1.87, F116 2.10, F99 2.22, F113 2.43, O85 2.05, O110 2.12, O88 2.14", "Hf106": "F123 1.90, F119 2.18, O89 2.10, O108 2.12, O85 2.14, O91 2.23, O79 2.27"}, "gap_eV": {"r²SCAN+rVV10": 5.04, "HSE06-D3(BJ)": 6.23}, "dipole_e_Å": -0.01, "positions_Å": "Hf105 -3.50 9.35 14.50; Hf106 2.61 13.06 14.53; Hf112 -0.61 10.79 15.18; F121 -6.46 10.78 16.63; F123 2.82 12.85 16.41; F124 -3.72 9.42 16.38; F126 -7.11 7.24 16.94"}, {"state": "HfF₂Cl₂", "formula": "HfCl₂F₂", "bonded_neighbours_Å": {"Hf1": "F3 1.87, F2 1.87, Cl5 2.31, Cl4 2.31"}, "bader_charges_e": {"Hf1": 2.6, "F2": -0.68, "F3": -0.68, "Cl4": -0.62, "Cl5": -0.62}, "homo_lumo_gap_eV": {"r²SCAN+rVV10": 6.49, "HSE06-D3(BJ)": 7.46}, "positions_Å": "Hf1 7.90 8.15 7.96; F2 6.96 9.29 6.81; F3 6.66 7.28 9.06; Cl4 9.34 9.41 9.27; Cl5 9.07 6.59 6.72"}, {"state": "HfF₄", "formula": "HfF₄", "bonded_neighbours_Å": {"Hf1": "F5 1.89, F2 1.89, F4 1.89, F3 1.89"}, "bader_charges_e": {"Hf1": 2.78, "F5": -0.69}}, {"state": "SiCl₄", "formula": "SiCl₄", "bonded_neighbours_Å": {"Si1": "Cl3 2.02, Cl2 2.02, Cl5 2.02, Cl4 2.02"}, "bader_charges_e": {"Si1": 3.03, "Cl5": -0.76}}, {"state": "SiFCl₃", "formula": "SiCl₃F", "bonded_neighbours_Å": {"Si1": "F2 1.57, Cl3 2.01, Cl4 2.01, Cl5 2.01"}, "bader_charges_e": {"Si1": 3.14, "F2": -0.86, "Cl5": -0.76}}]}, "run_times": ["r²SCAN+rVV10 relaxation in our DFT code, with the learned potential PET-MAD choosing the steps, 45 runs (127 to 132 atoms): 49 to 262 s each on 16 vCPUs (AMD EPYC, AMD EPYC 9755, Intel Xeon).", "r²SCAN+rVV10 single point in our DFT code, with a search for lower electronic states, 45 runs (127 to 132 atoms): 107 to 761 s each on 16 vCPUs (AMD EPYC, AMD EPYC 9755, Intel Xeon).", "search for low forms with the learned potential PET-MAD and D3(BJ), 10 runs (127 to 132 atoms): 834 to 7,821 s each on 16 vCPUs (AMD EPYC, Intel Xeon).", "search for low forms with the learned potential PET-MAD and D3(BJ), 4 runs (132 atoms): 2,048 to 3,143 s each on 32 vCPUs (AMD EPYC, Intel Xeon).", "rev-vdW-DF2 single point in our DFT code, with a search for lower electronic states, 5 runs (127 to 132 atoms): 71 to 178 s each on 16 vCPUs (AMD EPYC, AMD EPYC 9755).", "RPBE single point in our DFT code, with a search for lower electronic states, 5 runs (127 to 132 atoms): 51 to 153 s each on 16 vCPUs (AMD EPYC, AMD EPYC 9755).", "HSE06-D3(BJ) single point in our DFT code, with a search for lower electronic states, 5 runs (127 to 132 atoms): 23 to 26 s each on one H100.", "ωB97M-V single point in our DFT code, with a search for lower electronic states, 5 runs (127 to 132 atoms): 56 to 67 s each on one H100.", "search for a molecule's low forms with the learned potential OrbMol-v2, 6 runs (2 to 5 atoms): 9 to 19 s each on 8 vCPUs (AMD EPYC, Intel Xeon).", "r²SCAN+rVV10 relaxation of a molecule in our DFT code, with the learned potential OrbMol-v2 choosing the steps, 6 runs (2 to 5 atoms): 12 to 21 s each on 16 vCPUs (AMD EPYC).", "r²SCAN+rVV10 single point of a molecule in our DFT code, with a search for lower electronic states, 6 runs (2 to 5 atoms): 31 to 67 s each on 8 vCPUs (AMD EPYC).", "rev-vdW-DF2 single point of a molecule in our DFT code, with a search for lower electronic states, 6 runs (2 to 5 atoms): 18 to 26 s each on 8 vCPUs (AMD EPYC).", "RPBE single point of a molecule in our DFT code, with a search for lower electronic states, 6 runs (2 to 5 atoms): 9 to 17 s each on 8 vCPUs (AMD EPYC).", "HSE06-D3(BJ) single point of a molecule in our DFT code, with a search for lower electronic states, 4 runs (2 to 5 atoms): 17 to 28 s each on 8 vCPUs (AMD EPYC).", "ωB97M-V single point of a molecule in our DFT code, with a search for lower electronic states, 4 runs (2 to 5 atoms): 60 to 99 s each on 8 vCPUs (AMD EPYC).", "HSE06-D3(BJ) single point of a molecule in our DFT code, with a search for lower electronic states (5 atoms): 11 s on one H100.", "ωB97M-V single point of a molecule in our DFT code, with a search for lower electronic states (5 atoms): 23 s on one H200.", "HSE06-D3(BJ) single point of a molecule in our DFT code, with a search for lower electronic states (5 atoms): 11 s on one H200.", "ωB97M-V single point of a molecule in our DFT code, with a search for lower electronic states (5 atoms): 17 s on one H100."]}